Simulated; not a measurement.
{"formula": "Rh2MnIn", "space_group": "P4/mmm", "property": "Bader charges", "method": {"name": "r²SCAN, with Bader's analysis of the density", "program": "our DFT code", "known_error": "In our tests on over 100 crystals, our DFT code's and VASP's mean charges of an element differed by 0.01 e in the median, and by about 0.3 e at most, in perchlorates, where our DFT code's match a calculation with all the electrons."}, "notes": ["A Bader charge is not an oxidation state: in a salt it's usually smaller, and in an alloy it also counts how the atoms share the space.", "Our own script averages the atoms' charges, and gives any maximum of the density on a bond between two like atoms of a non-metal or metalloid to those atoms.", "Electrons between the atoms, as in an electride, count as an atom's unless the density has a maximum there.", "The remaining notes are on the crystal's structure and ground state.", "r²SCAN can give a metal moments that are too large, or that the real one lacks, and can choose the wrong order."], "values": {"mean_charges_e": {"Rh": -0.75, "Mn": 0.84, "In": 0.65}, "mean_basin_volumes_Å3": {"Rh": 17.9, "Mn": 11.1, "In": 14.3}}, "structure": {"cell": {"a": 4.402, "c": 3.163}, "sites": [["Rh", "2e", 0, 0.5, 0.5], ["Mn", "1a", 0, 0, 0], ["In", "1c", 0.5, 0.5, 0]], "relaxed_in": "r²SCAN", "starting_structure": "a calculated one from the Open Quantum Materials Database"}, "ground_state": {"method": "r²SCAN", "program": "our DFT code", "energy_above_hull_meV_per_atom": 24, "magnetic_order": "ferromagnetic"}, "repeats": [{"of": "Bader's analysis", "report": ["The program critic2 divided VASP's r²SCAN density of our DFT code's structure among the atoms by Bader's method.", "Bader charges, in e, as each element's mean: Rh −0.74, Mn +0.83 and In +0.65."]}], "notes_on_the_results": {"notes": ["The remaining notes are on the crystal's structure and ground state.", "The crystal lies 24 meV per atom above another structure of this formula, one from the Materials Project in space group Fm-3m."]}, "run_times": {"this_property": ["Our DFT code, r²SCAN single point with Bader charges (4 atoms, 3,456 k-points, spin-polarised): 77 s on 4 vCPUs (Intel Xeon)."]}}